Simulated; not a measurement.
{"formula": "Na2Ba2B10O17(OH)2", "space_group": "C2", "property": "Seebeck coefficient against doping and temperature", "of": {"carriers": "electrons"}, "method": {"name": "Boltzmann equation at a constant relaxation time, on r²SCAN's bands with spin–orbit coupling", "program": "The DFT code and BoltzTraP2 26.3.1", "known_error": "In our only tests with gaps over 1 eV in r²SCAN, on three oxides and TiCoSb, whose gaps reach 2.2 eV, it fell short of all 14 measured coefficients, typically by a third. Our checks add no k-points between the lines that a note describes, so a value can occasionally be off by several times what they show, above all where many bands cross near an edge, as in a supercell."}, "notes": ["Each mass is that of one parabolic band with as many electrons and the same conductivity or Seebeck coefficient.", "The values without an axis are for grains of all orientations side by side. In so low a symmetry the axes are the conductivity's principal ones, which are found anew at each doping and temperature.", "While one sign of carrier conducts, the coefficient depends on how the relaxation time changes with energy, and not on its length. The second set of values has scattering in proportion to the density of states, which in doped crystals missed measurements by more, nearly always falling short, and sometimes had the wrong sign.", "The highest power factor is sought among the dopings of 10¹⁷ to 10²¹ per cm³ that give the coefficient the carriers' own sign, and leave the Fermi level within 0.5 eV of the gap.", "Doping only moves the Fermi level in the static crystal's bands, which is crude at 10²¹ per cm³. Phonon drag and polarons are left out, and whether the crystal can be so doped or so heated isn't calculated.", "The remaining notes are on the crystal's structure and ground state.", "The gap in r²SCAN is typically 20 to 30% too narrow, by our tests."], "structure": {"cell": {"a": 11.452, "b": 6.678, "c": 9.339, "beta": 93.68}, "sites": [["Na", "2a", 0, -0.0026, 0], ["Na", "2a", 0, 0.4821, 0], ["Ba", "4c", 0.1685, 0.1899, 0.3934], ["H", "4c", 0.2119, 0.8559, 0.828], ["B", "4c", 0.0325, 0.5194, 0.6735], ["B", "4c", 0.0521, 0.8854, 0.6365], ["B", "4c", 0.1173, 0.7515, 0.23], ["B", "4c", 0.1637, 0.2086, 0.7245], ["B", "4c", 0.2485, 0.2507, 0.9721], ["O", "2b", 0, 0.9582, 0.5], ["O", "4c", 0.0295, 0.9024, 0.2491], ["O", "4c", 0.066, 0.3236, 0.6517], ["O", "4c", 0.069, 0.5475, 0.2591], ["O", "4c", 0.0942, 0.6741, 0.6232], ["O", "4c", 0.1404, 0.7506, 0.0718], ["O", "4c", 0.1501, 0.2236, 0.8834], ["O", "4c", 0.1588, 0.001, 0.6759], ["O", "4c", 0.2257, 0.7962, 0.3131], ["O", "4c", 0.2285, 0.2788, 0.1146]], "relaxed_in": "r²SCAN", "starting_structure": "a measured one from the Crystallography Open Database"}, "values": {"net_doping_per_cm3": [1e+18, 1e+19, 1e+20, 1e+21], "seebeck_coefficient_microvolt_per_K": {"300 K": [-438, -245, -87, -18], "600 K": [-529, -332, -151, -36], "900 K": [-582, -384, -195, -53]}, "seebeck_coefficient_with_scattering_by_density_of_states_microvolt_per_K": {"300 K": [-391, -201, -56, -12], "600 K": [-478, -282, -105, -20], "900 K": [-527, -330, -144, -28]}, "seebeck_coefficient_by_axis_microvolt_per_K": {"best conducting": {"300 K": [-440, -246, -90, -23], "600 K": [-534, -337, -158, -45], "900 K": [-591, -394, -206, -66]}, "second": {"300 K": [-437, -243, -86, -21], "600 K": [-526, -330, -150, -40], "900 K": [-582, -385, -198, -55]}, "third": {"300 K": [-437, -244, -85, 7], "600 K": [-525, -328, -142, 8], "900 K": [-566, -368, -174, 1]}}, "conductivity_over_relaxation_time_1e18_per_ohm_m_s": {"300 K": [0.042, 0.42, 4.0, 27], "600 K": [0.04, 0.4, 3.8, 26], "900 K": [0.037, 0.37, 3.6, 25]}, "conductivity_over_relaxation_time_by_axis_1e18_per_ohm_m_s": {"best conducting": {"300 K": [0.05, 0.5, 4.8, 41], "600 K": [0.049, 0.48, 4.7, 40], "900 K": [0.047, 0.47, 4.6, 40]}, "second": {"300 K": [0.041, 0.41, 3.8, 28], "600 K": [0.038, 0.38, 3.6, 27], "900 K": [0.035, 0.35, 3.4, 26]}, "third": {"300 K": [0.036, 0.36, 3.4, 11], "600 K": [0.034, 0.33, 3.1, 11], "900 K": [0.03, 0.3, 2.8, 10]}}, "fermi_level_above_the_conduction_band_bottom_eV": {"300 K": [-0.07, 0.0, 0.11, 0.46], "600 K": [-0.19, -0.07, 0.09, 0.45], "900 K": [-0.33, -0.15, 0.05, 0.44]}, "conductivity_mass_in_electron_masses": {"300 K": [0.66, 0.67, 0.7, 1.1], "600 K": [0.7, 0.71, 0.74, 1.1], "900 K": [0.75, 0.75, 0.79, 1.1]}, "seebeck_mass_in_electron_masses": {"300 K": [0.65, 0.65, 0.66, 0.6], "600 K": [0.66, 0.66, 0.66, 0.6], "900 K": [0.66, 0.66, 0.66, 0.6]}, "highest_power_factor_over_relaxation_time_1e10_W_per_m_K2_s": {"300 K": 3.3, "600 K": 8.8, "900 K": 14}, "doping_at_that_power_factor_per_cm3": {"300 K": 4e+19, "600 K": 1e+20, "900 K": 2e+20}, "seebeck_coefficient_at_that_power_factor_microvolt_per_K": {"300 K": -134, "600 K": -141, "900 K": -153}, "gap_of_these_bands_eV": 5.47}, "ground_state": {"method": "r²SCAN", "program": "dft", "energy_above_hull_meV_per_atom": 0, "magnetic_order": "none"}, "notes_on_the_results": {"notes": ["The bands have a gap of 5.47 eV, against a gap of 5.47 eV without spin–orbit coupling.", "Within 0.3 eV of their bottom, the conduction bands have minima at Γ (one valley).", "The sums count the calculated bands' states within 1.2 eV of the band edges, with BoltzTraP2's limit on the Fermi function's argument (fd._FD_XMAX) set to 60. For the second set, our script finds the mean squared velocity at each energy in bins of 0.005 meV, on up to eight randomly shifted k-meshes.", "BoltzTraP2 interpolated the bands from 554 k-points that symmetry leaves distinct, and misses further points near the edges by about 1 meV. The crystal's lattice planes lie up to 9.3 Å apart, so each k-point near a band edge was put on a line of 16 across the zone, at right angles to those planes. As a check, the sums were repeated with lines of half as many, and with a Fourier series that is smoother from one line to the next, each time with other random shifts. That changes the given tables of Seebeck coefficients and conductivities by 1% or less, with a coefficient's size taken as at least 86 μV/K and at most 500."]}, "run_times": {"this_property": ["r²SCAN+SOC single point with band energies, 3 runs (35 atoms, 30 k-points): from 31 s (bands at 12 k-points) to 67 s (bands at 69 k-points) on 16 vCPUs (AMD EPYC), summing to 2.5 min.", "r²SCAN+SOC single point with band energies, 3 runs (35 atoms, 30 k-points): from 2.4 min (bands at 154 k-points) to 16 min (bands at 155 k-points) on 16 vCPUs (Intel Xeon), summing to 25 min.", "BoltzTraP2, band interpolation and Boltzmann transport, 3 runs (35 atoms, 22 bands): from 34 s to 45 s (both of those: 554 irreducible k-points) on 4 vCPUs (AMD EPYC), summing to 2.0 min.", "BoltzTraP2, band interpolation and search for valleys (35 atoms, 22 bands, 96 irreducible k-points): 3 s on 4 vCPUs (Intel Xeon).", "Together these used 7.4 vCPU-hours."]}}